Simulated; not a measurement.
{"property": "core-level binding energies and their shifts (XPS)", "molecule": "HNiPr2", "molecule_name": "diisopropylamine", "structure_from": "One conformer of a single free molecule, which r²SCAN+rVV10 in our DFT code relaxed from the learned potential OrbMol's. Some such vapours are largely dimers, and some of these compounds may never have been made.", "series": ["Core levels of the secondary amines, as free molecules, changing the alkyl groups"], "definition": "A binding energy is the energy that takes one electron out of that atom's core shell, with the other electrons relaxed and the nuclei held, as in the main line of an X-ray photoelectron spectrum (XPS). It counts from the vacuum level. A shift is this line less the other, so that a positive one is a higher binding energy. Its initial-state part is the change in the depth of the shell's Kohn–Sham level without a hole, and its final-state part is the rest, which is negative where the hole is better screened. Satellites, multiplets and vibrations are left out.", "method": "Plane-wave PAW DFT in VASP 6.6.1, in r²SCAN, HSE06, RPBE and PBEsol, all on that one structure, with a cutoff of 450 eV, real-space projectors, Gaussian smearing of 0.05 eV and a cube 17 Å wide, with the Coulomb kernel cut off. The PAW files are C, N_GW and H. Each energy is the difference of two self-consistent total energies, with and without the hole (ΔSCF). The hole is spherical and has no spin, and the rest of the core is frozen. The runs have no spin. The electron leaves the molecule. With a hole the bands' fillings are held, with few or no empty bands, so VASP's warnings of too few bands and of their order are expected. The energy is minimised until a step gains under 3 meV, or for at most 40 steps (twice, if those still gain over 30), in PBEsol from the ground state's orbitals, and then in each other functional from the last one's. That aims at the state which grows out of the ground state, though where the hole pulls an empty level down, electrons can drift into it. Charges are Bader's, from critic2, and count the hole's own. They're only a rough guide to a shift, since a hole makes its atom's basin swell, and the border between two atoms of one element moves easily.", "scale": "The calculation gives only differences, so each functional is made to match one measured line of each element, which no shift depends on: C 1s at 290.84 eV in CH4 gas (as given by Wang and Chong, 2025); N 1s at 405.52 eV in NH3 gas (as given by Jana and Herbert, 2023).", "known_errors": "Our lab check was on free molecules. r²SCAN missed 90 measured shifts between two gases or two atoms of one by 0.14 eV on average, or 7% of their mean size (HSE06 by 0.16 eV, RPBE by 0.21 eV and PBEsol by 0.17 eV), and by 0.8 at most, and had the right sign in 86 of the 86 of 0.2 eV or more. That met our own marks. On the molecules by which we chose the PAW files, r²SCAN's shifts differed on average from those of all-electron PySCF, whose whole core relaxes, by 0.05 eV for C (1%; 10 molecules; 0.03 eV in the final-state part alone) and 0.04 eV for N (1%; 8 molecules; 0.02 eV in the final-state part alone). A line also depends on its structure: bonds 0.02 Å shorter moved one molecule's Hf 4f by 0.22 eV.", "lines": [{"line": "C 1s", "atom": "C1", "which_is": "C bonded to 3 H and C", "atoms_like_it_with_itself": 4, "bond_lengths_ang": {"H": [1.09, 1.09, 1.09], "C": [1.52]}, "binding_energy_eV": {"r²SCAN": 290.33, "HSE06": 290.34, "RPBE": 290.29, "PBEsol": 290.36}, "shifts": [{"from": "free CH4's C bonded to 4 H", "eV": {"r²SCAN": -0.51, "HSE06": -0.5, "RPBE": -0.55, "PBEsol": -0.48}, "initial-state_part_in_r²SCAN_eV": 0.15, "final-state_part_in_r²SCAN_eV": -0.66}], "in_r²SCAN": {"bader_charge_without_and_with_the_hole_e": [-0.01, -1.11]}}, {"line": "C 1s", "atom": "C2", "which_is": "C bonded to H, N and 2 C", "atoms_like_it_with_itself": 2, "bond_lengths_ang": {"H": [1.1], "N": [1.46], "C": [1.52, 1.52]}, "binding_energy_eV": {"r²SCAN": 291.16, "HSE06": 291.2, "RPBE": 291.09, "PBEsol": 291.24}, "shifts": [{"from": "free CH4's C bonded to 4 H", "eV": {"r²SCAN": 0.32, "HSE06": 0.36, "RPBE": 0.25, "PBEsol": 0.4}, "initial-state_part_in_r²SCAN_eV": 1.29, "final-state_part_in_r²SCAN_eV": -0.97}], "in_r²SCAN": {"bader_charge_without_and_with_the_hole_e": [0.41, -0.75]}}, {"line": "N 1s", "atom": "N3", "which_is": "N bonded to H and 2 C", "atoms_like_it_with_itself": 1, "bond_lengths_ang": {"H": [1.02], "C": [1.46, 1.46]}, "binding_energy_eV": {"r²SCAN": 404.12, "HSE06": 404.14, "RPBE": 404.07, "PBEsol": 404.23}, "shifts": [{"from": "free NH3's N bonded to 3 H", "eV": {"r²SCAN": -1.4, "HSE06": -1.38, "RPBE": -1.45, "PBEsol": -1.29}, "initial-state_part_in_r²SCAN_eV": -0.02, "final-state_part_in_r²SCAN_eV": -1.38}], "in_r²SCAN": {"bader_charge_without_and_with_the_hole_e": [-1.13, -1.16]}}], "agreement_of_the_functionals": {"shifts_whose_sign_they_agree_on": 3, "shifts_whose_sign_they_disagree_on": 0, "their_mean_span": "0.13 eV, or 17% of the shifts' mean size"}, "structure": {"about": "In Å. The atoms with lines are numbered.", "atoms": ["C1 0.00 0.00 0.00", "C2 -0.87 1.21 0.28", "N3 -2.19 0.97 -0.32", "C -3.48 2.32 1.37", "C -3.23 1.98 -0.10", "C -4.50 1.48 -0.77", "C -0.25 2.48 -0.30", "H -4.28 3.07 1.46", "H -2.59 2.73 1.85", "H -3.78 1.43 1.92", "H -2.91 2.89 -0.62", "H -5.30 2.23 -0.70", "H -4.33 1.25 -1.82", "H -4.86 0.57 -0.28", "H -2.53 0.07 0.00", "H -0.94 1.34 1.37", "H 0.98 0.12 0.46", "H -0.45 -0.91 0.40", "H 0.13 -0.13 -1.08", "H -0.81 3.37 -0.03", "H 0.77 2.60 0.08", "H -0.21 2.41 -1.39"]}, "run_times": ["the ground state of a molecule in VASP, in PBEsol and then RPBE and then r²SCAN and then HSE06 (22 atoms): 196 s on 16 vCPUs (AMD EPYC).", "a core hole of a molecule in VASP, in PBEsol and then RPBE and then r²SCAN and then HSE06, 3 runs (22 atoms): 149 to 254 s each on 16 vCPUs (AMD EPYC, Intel Xeon)."]}